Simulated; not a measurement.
{"formula": "Zr6AlN", "space_group": "R-3", "property": "optical response and colour of a metal", "method": {"name": "r²SCAN", "program": "dft", "known_error": "In our tests on 21 metals, its reflectance near 633 nm missed the measured one by 4 percentage points in the median, but by 19 to 28 in copper, TiN and AuAl₂, and in an earlier test by 38 in VN."}, "notes": ["The spectrum is that of independent particles, without local fields or spin–orbit coupling. The free electrons' damping isn't calculated, but taken as 0.1 eV. The transitions between bands are smeared by 0.1 eV, and their lifetimes, which would smooth peaks and dips, are left out.", "A reflectance is a flat surface's at normal incidence, and the colour is that of its mirror reflection in daylight. They and ε are means over polarisations. The film is free-standing and has that mean ε, and the sunlight is AM1.5G. The sphere is far smaller than the wavelength, and a value for a range is a mean over photon energy.", "The lowest plasmon is taken as the first energy at which ε₁ rises through zero with an ε₂ under 2, or under 5 if that zero is sharp. The strongest peak of energy loss can lie far higher. Over 8 eV ε₁ often grazes zero, so the plasmon can be many eV wide, and another zero could have counted. Its energy hasn't been tested against measurement."], "values": {"unscreened_plasma_energy_of_free_electrons_eV": 2.77, "least_unscreened_plasma_energy_over_polarisations_eV": 2.55, "polarisation_of_plasmon_and_onset": "along c", "lowest_plasmon_eV": 15.24, "interband_onset_eV": null, "reflectance_percent": {"450 nm": 50, "550 nm": 51, "633 nm": 55, "650 nm": 55}, "permittivity_at_633_nm": {"ε1": 0.14, "ε2": 21}, "interband_ε2": {"0.5 eV": 62, "0.75 eV": 48, "1 eV": 34, "1.25 eV": 31, "1.5 eV": 27, "2 eV": 20, "3 eV": 16, "5 eV": 7.7}, "colour_CIELAB": {"L*": 77, "a*": 2, "b*": 2, "C*": 2}, "sunlight_absorbed_by_an_opaque_piece_percent": 43, "daylight_through_a_10_nm_film_percent": 24, "width_of_hyperbolic_range_eV": 0.0, "absorption_of_a_small_sphere_in_water_um2_per_um3": {"400 to 700 nm": 14, "700 to 1350 nm": 5.0}, "mean_interband_ε2_from_800_to_2500_nm": 39}, "structure": {"cell": {"a": 8.496, "c": 7.683}, "sites": [["Zr", "18f", 0.0769, 0.2494, 0.6607], ["Al", "3a", 0, 0, 0], ["N", "3b", 0, 0, 0.5]], "relaxed_in": "r²SCAN", "starting_structure": "a calculated one from the Alexandria database"}, "ground_state": {"method": "r²SCAN", "program": "dft", "energy_above_hull_meV_per_atom": 96, "magnetic_order": "none"}, "notes_on_the_results": {"notes": ["The free electrons' plasma energy is 2.77 eV (2.6 across c and 3.2 along c). The plasmon is given for light polarised along c, where the crystal conducts best. That polarisation's ε₁ first rises through zero at 0.68 eV, but with an ε₂ of 47 that is too damped to count as a plasmon. The lowest zero that is sharp, or has little loss, is the plasmon at 15.24 eV.", "For light polarised along c, the ε₂ of the transitions between bands is already over 1 at 0.3 eV, the lowest energy that is looked at, so no onset is given. A clear window, in which it stays under 1 just above the plasmon, is looked for only where the plasmon lies under 5 eV.", "The absorption of a small sphere of it in water has no strong, clear peak between 0.5 and 5 eV, but rises to 63 μm² per μm³ by 5 eV. The sphere's plasmon needs ε₁ near −3.5 and a small ε₂.", "From 2.71 eV to 3.09 eV, ε₁ is negative for one polarisation and positive for another, and that is the widest of several such stretches. But to count as hyperbolic it has to be larger in size than ε₂ in both, and no such range is 0.05 eV wide. Within that stretch it comes nearest at 2.96 eV, where ε is −1.4 + 15i across c and 1.6 + 17i along c."]}, "run_times": {"this_property": ["r²SCAN single point with independent-particle optics (8 atoms, 350 k-points, 77 empty bands): 16 min on 4 vCPUs (AMD EPYC)."]}}